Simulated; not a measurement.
{"film": "amorphous In–Ga–Zn oxide (In:Ga:Zn = 1:3:6)", "defect": "one H in an oxygen vacancy", "method": "Plane-wave PAW DFT in VASP 6.6.1, with the potentials In_d, Ga_d_GW, Zn, O and H, at 450 eV, in a periodic amorphous cell of about 72 metal atoms, made self-consistent at the one k-point (¼, ¼, ¼). Each run begins with a rough one in PBEsol, which in a charged cell gives a BRMIX warning, as it starts from neutral atoms. Every run is a single point at a structure that r²SCAN relaxed in our DFT code, in a cell that a learned potential had quenched. A defect's structure is a minimum from a search about one site. It needn't be the lowest there, nor its charge the stable one. The cell has one defect for about 100 O, and a uniform background cancels any charge. Its O are matched to the perfect film's by the least movement, which also names any vacant site, and a distance from the defect is from the nearest of that site and its H. r²SCAN and LAK are meta-GGAs, and HSE06 is a screened hybrid. A quadrupole coupling, as NMR sees it, is C_Q = eQV_zz/h, where V_zz is the largest principal value in size of the electric field gradient at the nucleus, with the atoms at rest and no spin. η is that tensor's asymmetry, from 0 to 1, and near 1 the sign of C_Q means little. Q is 2.85783 for ²H, −25.58 for ¹⁷O, 772 for ¹¹⁵In, 107 for ⁷¹Ga and 122 for ⁶⁷Zn, in mb (Pyykkö, Mol. Phys. 116, 1328, 2018), the last good to 8%. The cores are frozen, so their polarisation is left out. The atoms described are any H, any hydroxyl's O, the nearest metal to any H on metal and, where electrons are trapped, the nearby metal or pair of metals whose spheres gain most s electrons in r²SCAN. Beside an H, those must also match the metals that hold the electrons in our DFT code. If that leaves no O or no metal, the most changed one is added, which is that within 4 Å whose 1s level the defect moves most, up or down. In, Ga and Zn count as bonded to O within 2.65, 2.35 and 2.5 Å, and to H within 2.45, 2.2 and 2.25, and H to O within 1.3.", "film's_making": "The film is modelled by 8 cubic, periodic and stoichiometric cells of 154 atoms, with no surface and no hydrogen of their own. A learned potential cooled each from a melt, at 10 K/ps from 1,900 to 700 K, at no pressure. r²SCAN relaxed the cells to zero pressure, though a cube keeps a shear stress of about 1 GPa, and aged them: it put a vacancy (neutral, and +2) or a proton at each O, or a hydride beside each metal atom, relaxed, undid that and relaxed again, and kept any form that was over 0.04 eV lower with no O–O or metal–metal bond. A wider search can still find lower ones. A sputtered or ALD film isn't made so, and its structure may differ.", "known_errors": "Against PySCF's r²SCAN with all electrons in 11 small molecules, the gradients at In, Ga and Zn were on average 10 to 12% too small with the usual potentials, and 2 to 4% with semicore ones, which free the next s and p shells. With either they were about 4% too small at O, and 3% too large at H. In four cells of amorphous InGaZnO₄, semicore potentials raised In's by 10%, Ga's by 9% and Zn's by 4%. No value here is corrected for that. In five defects' cells with the usual potentials, a cutoff of 600 eV or four k-points moved an element's in r²SCAN by under 1% on average. No larger cell was tried, and no second code has repeated a film.", "lab_check": "Against seven measured couplings of Zn, Ga and O in crystalline oxides and hydroxides, r²SCAN's median miss was 20%, which misses our bar of 15%, LAK's 20% and HSE06's 18%. r²SCAN's were 20 to 26% too small at three Ga, 43% at the one Zn, and up to 17% too large at three O. With semicore potentials, which we tried afterwards, its median miss was 18%. We found none at In or H, or in a film.", "series": "Quadrupole couplings: single H atoms in oxygen vacancies in amorphous In–Ga–Zn oxide (In:Ga:Zn = 1:3:6)", "cell": {"name": "cell 2, site 80, from a later search", "atoms_with_no_defect": "In7 Ga21 Zn42 O84", "side_Å": 12.38, "film's_density_g/cm³": 5.44}, "charge": "−1", "hydrogen_is": "H on metal", "metals_about_the_vacant_site_in_the_perfect_film": "InGaZn2", "atoms_within_4_Å_of_the_defect_or_described_below,_by_their_numbers_in_this_cell,_xyz_in_Å": "the vacant site: 1.49 0.25 -1.09; H 153: 0.00 0.00 0.00; Zn 37: 1.49 -0.84 -2.17; Ga 7: 3.02 0.13 -0.44; In 2: -1.12 0.28 -1.35; Zn 56: 1.72 1.71 -2.42; Zn 45: -0.78 1.49 1.63; O 149: -0.59 -0.25 2.38; O 77: 0.07 0.98 -3.07; O 70: -1.42 2.14 -0.10; Ga 25: 1.05 -0.98 2.14; O 113: 2.57 -1.04 1.01; O 136: -0.26 -1.62 -2.22; O 88: 1.80 3.29 -1.31; O 119: 3.75 1.56 0.54; O 90: -2.17 -2.15 -0.31; O 134: 4.66 -0.26 -1.39; O 101: 2.63 -1.66 -3.54; O 86: 3.26 1.54 -3.62; Zn 62: 0.28 3.44 -0.11; Ga 12: -0.90 -3.18 -1.26; O 148: 0.69 2.96 1.83; O 111: 0.95 -2.81 1.95; O 94: -3.03 -0.09 -2.13; Zn 40: 2.29 -3.10 0.36; Zn 66: 3.63 3.27 -0.39; Zn 29: 4.83 1.49 -2.41; O 104: 0.86 -3.68 -0.91; Zn 52: -1.89 -1.44 3.21", "about_this_form": ["Its H is bonded as at charge +1, and metals nearby trap the two further electrons. Except in Ga-rich films with no In, such forms nearly always lie over their site's form at +1 in HSE06, even with the Fermi level at the conduction edge."], "nuclei": [{"nucleus": "²H of atom 153", "is": "an H on metal", "neighbours_(and_how_many_O_each_metal_has)": "In at 1.78 Å (4 O); nearest O at 2.46 and 2.57 Å", "C_Q_MHz": {"r²SCAN": 0.053, "LAK": 0.056, "HSE06": 0.054}, "η": {"r²SCAN": 0.2, "LAK": 0.2, "HSE06": 0.2}}, {"nucleus": "¹⁷O of atom 104", "is": "the most changed O within 4 Å", "neighbours_(and_how_many_O_each_metal_has)": "Ga at 1.87 Å (5 O), Zn at 1.87 Å (4 O), Zn at 2.00 Å (5 O)", "from_the_defect_Å": 3.89, "in_the_perfect_film": "Zn at 1.92 Å (4 O), Ga at 1.97 Å (5 O), Zn at 2.09 Å (4 O), Zn at 2.11 Å (5 O)", "moved_from_there_Å": 0.42, "in_the_perfect_film_in_r²SCAN": {"C_Q_MHz": 3.43, "η": 0.74}, "C_Q_MHz": {"r²SCAN": 5.8, "LAK": 5.51, "HSE06": 5.94}, "η": {"r²SCAN": 0.45, "LAK": 0.44, "HSE06": 0.47}}, {"nucleus": "¹¹⁵In of atom 2", "is": "the nearest metal to an H on metal", "neighbours": "O at 2.10, 2.20, 2.25 and 2.27 Å; H at 1.78 Å; nearest metal Zn at 2.95 Å", "from_the_defect_Å": 1.78, "in_the_perfect_film": "O at 2.08, 2.10, 2.11, 2.14 and 2.63 Å; nearest metal Zn at 3.01 Å", "moved_from_there_Å": 0.29, "in_the_perfect_film_in_r²SCAN": {"C_Q_MHz": 243, "η": 0.66}, "C_Q_MHz": {"r²SCAN": -350, "LAK": -348, "HSE06": -365}, "η": {"r²SCAN": 0.46, "LAK": 0.45, "HSE06": 0.46}}, {"nucleus": "⁷¹Ga of atom 7", "is": "a metal with a share of the trapped electrons", "neighbours": "O at 1.88, 1.92 and 1.93 Å; nearest metal Zn at 2.51 Å", "from_the_defect_Å": 1.66, "in_the_perfect_film": "O at 1.83, 1.85, 1.87 and 1.87 Å; nearest metal Zn at 2.97 Å", "moved_from_there_Å": 0.28, "s_electrons_gained_in_r²SCAN": 0.09, "in_the_perfect_film_in_r²SCAN": {"C_Q_MHz": 14.6, "η": 0.81}, "C_Q_MHz": {"r²SCAN": -20.8, "LAK": -22.1, "HSE06": -21.9}, "η": {"r²SCAN": 0.84, "LAK": 0.78, "HSE06": 0.81}}, {"nucleus": "⁶⁷Zn of atom 37", "is": "a metal with a share of the trapped electrons", "neighbours": "O at 1.91, 1.96 and 2.48 Å; nearest metal Ga at 2.51 Å", "from_the_defect_Å": 1.54, "in_the_perfect_film": "O at 1.93, 1.93, 1.96 and 2.09 Å; nearest metal Ga at 2.97 Å", "moved_from_there_Å": 0.68, "s_electrons_gained_in_r²SCAN": 0.08, "in_the_perfect_film_in_r²SCAN": {"C_Q_MHz": 24.0, "η": 0.36}, "C_Q_MHz": {"r²SCAN": 38.1, "LAK": 39.4, "HSE06": 39.1}, "η": {"r²SCAN": 0.43, "LAK": 0.44, "HSE06": 0.45}}], "other_atoms_within_4_Å": {"columns": "the atom (and its neighbours), its distance from the defect in Å, C_Q in MHz in the perfect film in r²SCAN, the same here in r²SCAN, LAK and HSE06, and η here in r²SCAN", "rows": ["Zn 56 (3 O, was 4 O) 1.99 16.8 30.7 30.5 30.8 0.27", "Zn 45 (4 O) 2.34 18.1 -21.9 -22.2 -22.9 0.87", "O 149 (GaZn2) 2.46 5.57 6.05 5.67 6.26 0.34", "O 77 (InZn3, was InZn2) 2.55 5.31 4.51 4.20 4.73 0.26", "O 70 (InZn3) 2.57 3.30 -1.89 -1.75 -1.91 0.76", "Ga 25 (4 O) 2.58 22.7 22.0 -22.1 -23.1 0.99", "O 113 (Ga2Zn2) 2.69 -2.50 2.56 2.46 2.65 0.95", "O 136 (InGaZn2) 2.75 -2.54 -2.26 -2.15 -2.34 0.49", "O 88 (Zn4) 3.06 0.72 -0.85 -0.79 -0.85 0.76", "O 119 (InGaZn) 3.07 4.06 4.32 3.98 4.52 0.91", "O 90 (In2Ga) 3.08 1.97 2.10 1.93 2.20 0.89", "O 134 (InGaZn2, was InGaZn) 3.22 4.16 3.31 3.15 3.48 0.25", "O 101 (InGaZn2) 3.31 -2.07 -2.37 -2.23 -2.46 0.67", "O 86 (Zn4) 3.35 1.37 1.55 1.52 1.57 0.86", "Zn 62 (5 O) 3.45 -14.8 13.1 13.4 13.3 0.81", "Ga 12 (5 O) 3.53 17.5 25.5 25.5 26.3 0.69", "O 148 (InGaZn2) 3.54 2.68 2.97 2.79 3.11 0.73", "O 111 (Ga2Zn) 3.55 5.11 4.90 4.54 5.13 0.74", "O 94 (In2Zn2) 3.70 -1.92 -2.25 -2.13 -2.43 0.79", "Zn 40 (5 O) 3.73 15.0 -5.2 -5.4 -5.2 0.96", "Zn 66 (4 O) 3.76 -14.7 -13.1 -13.3 -13.5 0.99", "Zn 29 (4 O) 3.80 17.0 16.5 16.9 16.8 0.13", "Zn 52 (5 O) 4.00 15.1 16.4 16.7 16.6 0.29"]}, "run_times": ["r²SCAN ground state, with core levels and field gradients, in VASP, 2 runs (154 atoms): 357 to 391 s each on 16 vCPUs (Intel Xeon).", "LAK ground state, with core levels and field gradients, in VASP (154 atoms): 581 s on 16 vCPUs (AMD EPYC).", "HSE06 ground state, with core levels and field gradients, in VASP (154 atoms): 2,570 s on 16 vCPUs (Intel Xeon)."]}